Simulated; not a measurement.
{"formula": "Ni2V4O9", "space_group": "Cc", "property": "band gap", "method": {"name": "HSE06, without phonons or spin–orbit coupling", "program": "dft", "known_error": "In our tests on 44 magnetic insulators of 3d metals, HSE06 missed the measured gap, mostly an edge of absorption, by 0.7 eV on average, and was usually too wide."}, "notes": ["The least direct gap is taken within one spin.", "HSE06's band edges were sought on its k-mesh, at points where the ground state's bands lie at or near their edges, and where its own levels pointed to a narrower gap. So a place that symmetry doesn't fix is usually taken from those bands, and is only rough.", "HSE06 can hold up moments and open a false gap in a compound that is really a metal, as many with one d electron or a mixed valence are.", "Coordinates of k are in the reciprocal axes of the conventional cell.", "The remaining notes are on the crystal's structure and ground state.", "r²SCAN+U can choose the wrong magnetic order, or give one to a crystal that really has none."], "caution": "The crystal's structure or ground state is in some doubt; see the notes after the results.", "structure": {"cell": {"a": 9.607, "b": 4.997, "c": 12.372, "beta": 94.31}, "sites": [["Ni", "4a", 0, 0.0028, 0], ["Ni", "4a", 0.169, 0.503, 0.8275], ["V", "4a", 0.1046, 0.4938, 0.0916], ["V", "4a", 0.2715, 0.0031, 0.4302], ["V", "4a", 0.3359, -0.001, 0.6642], ["V", "4a", 0.4394, 0.5002, 0.7685], ["O", "4a", 0.0192, 0.336, 0.7273], ["O", "4a", 0.0845, 0.1292, 0.3529], ["O", "4a", 0.1436, 0.3206, 0.9722], ["O", "4a", 0.1897, 0.1653, 0.5664], ["O", "4a", 0.2552, 0.3584, 0.1887], ["O", "4a", 0.3102, 0.1914, 0.7981], ["O", "4a", 0.3555, 0.3313, 0.3942], ["O", "4a", 0.4206, 0.1416, 0.0284], ["O", "4a", 0.4731, 0.3005, 0.6389]], "relaxed_in": "r²SCAN+U (U = 2.4 eV on Ni and 1 eV on V)", "starting_structure": "a calculated one from the Materials Project"}, "values": {"band_gap_eV": 1.61, "gap_type": "indirect, but nearly direct", "valence_top_at": "zone-boundary point k = (1, 0, 0)", "conduction_bottom_at": "near k = (0.67, 0.19, −0.17)", "least_direct_gap_eV": 1.63, "least_direct_gap_at": "near k = (0.74, 0.13, −0.2)", "sizes_of_the_largest_moments_within_atomic_spheres_μB": {"Ni": 1.68, "V": 1.46, "O": 0.1}}, "ground_state": {"method": "r²SCAN+U", "program": "dft", "energy_above_hull_meV_per_atom": 29, "band_gap_eV": 0.45, "magnetic_order": "ferrimagnetic", "kind_of_order_is_decided_in_this_method": false}, "notes_on_the_results": {"notes": ["Both edges belong to the majority spin.", "The remaining notes are on the crystal's structure and ground state.", "The magnetic order is undecided, since the lowest states are too close to rank with confidence."]}, "run_times": {"this_property": ["HSE06 single point with band energies (30 atoms, 30 k-points, bands at 9 k-points, spin-polarised): 3.6 min on 16 vCPUs (AMD EPYC)."]}}